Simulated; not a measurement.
{"formula": "Ba3P4", "space_group": "Fdd2", "property": "refractive index and optical absorption", "method": {"name": "r²SCAN+rVV10 by independent particles, moved to HSE06's gap, without excitons, local fields, phonons or spin–orbit coupling", "program": "dft", "known_error": "In our tests on 54 crystals with direct gaps over 1.2 eV, it missed the refractive index measured below the gap by 3% on average, while Abbe numbers were about a quarter too high, and absorption near the edge was often only half the measured."}, "notes": ["Local fields, which are strong in a molecule or a molecular ion, would lower the index most along its bonds, and can halve the birefringence.", "The onsets share the error of HSE06's gap. In our tests on 150 semiconductors to which it gave 1 to 4 eV, HSE06 missed the measured gap by 0.3 eV on average, and was up to about 1 eV too narrow in ionic ones."], "caution": "Some of these results are doubtful; see the notes after them.", "values": {"refractive_index_at_long_wavelengths": 2.95, "electronic_permittivity": 8.69, "refractive_index_at_589_nm": 3.35, "refractive_index_at_589_nm_by_polarisation": {"along a": 3.95, "along b": 3.05, "along c": 3.01}, "birefringence_at_long_wavelengths": 0.381, "birefringence_at_589_nm": 0.937, "abbe_number": null, "onset_of_direct_absorption_at_1_per_μm_eV": 1.45, "onset_above_band_gap_eV": 0.36, "onset_of_direct_absorption_at_10_per_μm_eV": 1.97, "direct_absorption_at_589_nm_per_μm": 10, "efficiency_of_an_ideal_solar_cell_0.5_μm_thick_by_direct_absorption_percent": 23.5}, "structure": {"cell": {"a": 14.834, "b": 18.187, "c": 6.189}, "sites": [["Ba", "8a", 0, 0, 0], ["Ba", "16b", 0.0054, 0.1692, 0.4922], ["P", "16b", 0.0779, 0.4968, 0.0066], ["P", "16b", 0.097, 0.173, 0.9801]], "relaxed_in": "r²SCAN+rVV10", "starting_structure": "a measured one from the Crystallography Open Database"}, "ground_state": {"method": "r²SCAN+rVV10", "program": "dft", "energy_above_hull_meV_per_atom": 0, "magnetic_order": "none"}, "notes_on_the_results": {"notes": ["Every transition is moved up by 0.44 eV, which makes the least direct gap 1.09 eV, as in HSE06. That is also its band gap.", "The transition across r²SCAN+rVV10's least direct gap, at Γ, is forbidden or nearly so: its Kane energy 2|p|²/m is under 0.01 eV. The first transition at that point whose mean Kane energy is 1 eV or more lies 1.93 eV higher.", "Direct absorption that is under 1 per μm, but can still matter in a thick piece, begins at the least direct gap of 1.09 eV.", "The polarisations' onsets lie close together: their spread, from where one reaches 1 per μm to where all do, is 0.05 eV.", "Up to 8 eV, the mean ε₂, smoothed, has peaks of 9.0 at 2.7 eV and 8.5 at 5.8 eV.", "Light of 589 nm lies above the direct gap, so the index there is the real part of a complex one, which we haven't tested and which can change fast with the wavelength. The mean index rises by 0.4630 from 656 to 486 nm, for an Abbe number of 5.1, which doesn't count, since the crystal absorbs at or near those wavelengths.", "Sunlight (AM1.5G) offers 44.4 mA/cm² above the band gap of 1.09 eV, of which a film 500 nm thick on a mirror, with no reflection at its front, absorbs 32.4. With only the radiative loss of a perfect absorber with that gap, a film's efficiency would be 23.5%.", "The remaining notes are on the crystal's structure and ground state.", "At its size, the gap in r²SCAN+rVV10 is typically 20 to 40% too narrow, by our tests, and can be under half the real one."]}, "run_times": {"this_property": ["HSE06 single point with band energies (14 atoms, 45 k-points, bands at 3 k-points): 4.6 min on 16 vCPUs (AMD EPYC).", "r²SCAN+rVV10 single point with independent-particle optics, 2 runs (14 atoms, 81 k-points): 44 s (1 k-point for the optics, 53 empty bands) and 9.0 min (104 empty bands) on 4 vCPUs (AMD EPYC).", "Together these used 1.9 vCPU-hours."]}}